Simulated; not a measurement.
{"formula": "Ag3AuF6", "space_group": "P2_1/c", "property": "spin–orbit splittings at the band edges", "method": {"name": "r²SCAN with spin–orbit coupling", "program": "dft", "known_error": "In our tests on 11 semiconductors with no atom heavier than tellurium, r²SCAN's split-off energies were typically 5% under the measured ones (in Carrier and Wei, arXiv:cond-mat/0403409), while its gaps are usually too narrow, and its spin splittings have had only one test against measurement (Sakano et al., arXiv:1205.3005)."}, "notes": ["The bands, and so the gap, were made self-consistent with spin–orbit coupling, with no atom moved.", "The crystal has an inversion, which with time reversal keeps every level twofold, so no band's spins are split.", "Coordinates of k are in the reciprocal axes of the conventional cell.", "The remaining notes are on the crystal's structure and ground state.", "r²SCAN puts Cu's and Ag's filled d levels too high, so such a compound's gap is typically 1 to 2 eV too narrow, and can close."], "values": {"r²SCAN_gap_without_the_coupling_eV": 0.96, "r²SCAN_gap_with_the_coupling_eV": 0.98, "valence_top_at": "near k = (0.17, 0, 0)", "conduction_bottom_at": "zone-boundary point k = (0.5, 0, 0)", "valence_spin_splitting_meV": 0, "valence_spin_splitting_coefficient_α_eV_Å": 0, "conduction_spin_splitting_meV": 0, "conduction_spin_splitting_coefficient_α_eV_Å": 0}, "structure": {"cell": {"a": 6.427, "b": 6.038, "c": 8.489, "beta": 114.68}, "sites": [["Ag", "2a", 0, 0, 0], ["Ag", "4e", 0.1921, 0.0727, 0.7272], ["Au", "2d", 0.5, 0, 0.5], ["F", "4e", 0.0834, 0.1893, 0.4147], ["F", "4e", 0.3019, 0.7381, 0.4359], ["F", "4e", 0.4097, 0.0756, 0.2557]], "relaxed_in": "r²SCAN", "starting_structure": "a calculated one from the Alexandria database"}, "ground_state": {"method": "r²SCAN", "program": "dft", "energy_above_hull_meV_per_atom": 49, "magnetic_order": "none"}, "notes_on_the_results": {"notes": ["Without the coupling, neither edge is a threefold level that lies clear of the other bands, so no split-off energy is given."]}, "run_times": {"this_property": ["r²SCAN+SOC single point with band energies (20 atoms, 60 k-points, with a search for the band edges over many further k-points): 28 s on 16 vCPUs (AMD EPYC)."]}}